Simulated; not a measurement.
{"property": "migration barrier of a dopant or an impurity", "host": "Si2N2O", "host_structure": "orthorhombic", "guest": "Ga", "defect": "interstitial Ga", "charge": 1, "unpaired_electrons": 0, "choice_of_charge": "A rough first look in r²SCAN tried the charges +3 and +1. This one was taken as the lowest of those over part of the gap. It needn't be the stable one at a given Fermi level.", "definition": "The highest point of the lowest path that was found on which the guest can travel without end in at least one direction, counted from the defect's lowest form (a form is a relaxed local minimum), at a fixed charge and spin. As for diffusion in equilibrium, the path needn't pass through that form, though a guest that starts there has to get out of it first. The guest may take a host atom's site while that atom stays beside it (within 3.3 Å for the lowest form, unless the path has a lower one, and about 4.7 Å on the way, or 0.3 Å more in the larger cell). It leaves out the energy to form the defect, and any trapping at others.", "method": "Plane-wave PAW DFT in our DFT code, on the host's r²SCAN lattice, with the supercell fixed and all atoms free. Forms were relaxed from many starts and joined by climbing-image elastic bands, in r²SCAN at 420 eV, in 80 sites with one mean-value k-point. The search then went on from its low forms and hops in 240 sites with the Γ point. In all it took 81 relaxations and 43 bands in r²SCAN. r²SCAN's barrier is from single points on the deciding structures, at 520 eV with one mean-value k-point. HSE06's adds to each of those the change from r²SCAN to HSE06 in the 80-site cell, where both relaxed the forms and the bands. HSE06 had no search of its own. The barrier has no spin polarisation. Single points at 420 eV, with the searches' k-points, then tested the lowest form and the highest saddle against r²SCAN's triplet and, if that lay under 2.5 eV above, against a start with opposite spins. Warnings about magnetism can come from those. A charged cell has a uniform background, and no correction, which would nearly cancel in a barrier. There is no zero-point, thermal, spin–orbit or added dispersion term.", "known_errors": "Against measured barriers of interstitials, r²SCAN missed 13 in covalent semiconductors, mostly silicon, by 0.11 eV on average (at worst 0.75 too low); 5 of H, Li and He in TiO₂, SnO₂ and In₂O₃ by 0.42 eV on average (at worst 1.15 too low); and 10 loosely measured ones, most in nitrides, by 0.43 eV on average (at worst 1.15 too low). HSE06 did about as well. None was of a halogen or in HfO₂, ZrO₂ or Al₂O₃, and a measured barrier can include trapping or be along a harder direction. The search can miss a lower form or path. A second one, with other random starts and twice the effort, moved 3 of 97 barriers by over 0.1 eV. VASP, on the same structures, came within 0.02 eV of 18 r²SCAN barriers of closed-shell defects in hosts with a gap, on average, and 0.11 at worst.", "migration_barrier_eV": {"r2SCAN": 0.58, "HSE06": 0.6}, "r2SCAN_barrier_is_for_travel": "along [0 0 1]", "directions": {"about": "These are r²SCAN's as relaxed, and those by extent count from form A. Directions and planes are in the conventional cell, and stand for their equivalents, which together may span more dimensions than one path does. All but the lowest had a lighter search, and so are upper bounds.", "r2SCAN_barriers_by_extent_of_travel_eV": {"along [0 0 1]": 0.58}}, "path": {"about": "Structures and energies here are r²SCAN's as relaxed, before the final single points, and energies count from form A. A letter stands for all of a form's copies by symmetry, and a hop may be taken either way. Up to five of the lowest forms are listed, with those on the path. Other atoms than those named may lie well off their sites.", "forms": {"A": {"r2SCAN_energy_eV": 0.0, "is": "Ga between the sites. Nearest to the guest are 2 O at 2.43 to 2.49 Å, 2 N at 2.58 to 2.59 Å, 1 O at 2.73 Å, 4 N at 2.89 to 3.01 Å and 2 Si at 2.93 Å."}, "B": {"r2SCAN_energy_eV": 3.22, "is": "Ga on a site of Si, with a displaced Si atom 2.7 Å from it. Nearest to the guest are 3 N at 1.79 to 1.91 Å and 1 O at 1.99 Å."}, "C": {"r2SCAN_energy_eV": 3.4, "is": "Ga 0.4 Å from a site of Si, with a displaced Si atom 2.5 Å from it. Nearest to the guest are 1 O at 1.72 Å and 3 N at 1.87 to 2.02 Å."}}, "hops": [{"hop": 1, "between": ["A", "A"], "largest_moves": "Ga by 2.7 Å", "r2SCAN_energies_along_it_eV": [0.0, 0.28, 0.58, 0.5, 0.31, 0.08, 0.0], "is_the_highest": true}], "a_sequence_of_hops_that_repeats": [1], "at_the_highest_saddle": "Nearest to the guest are 1 O at 2.11 Å, 1 O at 2.48 Å and 2 N at 2.60 Å."}, "r2SCAN_as_relaxed_by_sites_in_the_supercell_eV": {"80": 0.53, "240": 0.58, "80, for the larger cell's form and saddle": 0.53}, "structures": {"about": "The cells are the host's r²SCAN ones. The atoms are those within 4.5 Å of the guest, in Å from it, as r²SCAN relaxed them. The saddle needn't lie beside the lowest form.", "space_group": "Cmc2_1 (36)", "conventional_cell_ang": [[8.884, 0.0, 0.0], [0.0, 5.501, 0.0], [0.0, 0.0, 4.856]], "supercell_ang": [[8.884, 11.003, 0.0], [8.884, -11.003, 0.0], [8.884, 0.0, -14.568]], "lowest_form": ["Ga 0.00 0.00 0.00", "O 0.00 2.42 -0.27", "O 0.00 -1.01 2.27", "N 2.00 -1.45 -0.74", "N -2.01 -1.45 -0.74", "O 0.00 -0.97 -2.56", "N 2.47 1.31 -0.73", "N -2.47 1.31 -0.73", "Si 2.92 -0.20 0.03", "Si -2.93 -0.20 0.03", "N 2.48 -0.06 1.69", "N -2.49 -0.06 1.69", "Si 1.60 2.62 0.02", "Si -1.61 2.62 0.02", "O 0.00 -3.18 -0.22", "Si 1.60 -1.31 -2.43", "Si -1.60 -1.31 -2.43", "Si 1.60 -1.32 2.48", "Si -1.60 -1.32 2.48", "Si 1.59 -2.96 0.03", "Si -1.60 -2.96 0.03", "N 1.94 2.70 1.69", "N -1.94 2.70 1.69", "N 1.95 -2.81 1.70", "N -1.96 -2.81 1.70", "Si 2.86 1.46 -2.41", "Si -2.87 1.46 -2.41", "N 2.49 -0.05 -3.17", "N -2.49 -0.05 -3.17", "Si 2.87 1.46 2.45", "Si -2.87 1.46 2.45"], "highest_saddle": ["Ga 0.00 0.00 0.00", "O 0.00 -1.87 0.98", "O 0.00 1.78 -1.73", "N -2.45 -0.79 0.36", "N 2.45 -0.79 0.36", "N -1.94 1.97 0.33", "N 1.94 1.97 0.33", "Si -1.60 1.90 -1.38", "Si 1.60 1.90 -1.38", "Si -1.64 -2.12 1.16", "Si 1.64 -2.12 1.16", "Si -2.88 0.73 1.11", "Si 2.88 0.73 1.11", "N -2.46 0.59 -2.08", "N 2.46 0.59 -2.08", "Si -2.86 -0.93 -1.33", "Si 2.86 -0.93 -1.33", "N -1.93 -2.17 -2.07", "N 1.93 -2.17 -2.07", "O 0.00 1.48 3.26", "N -2.49 0.57 2.77", "N 2.49 0.57 2.77", "O 0.00 3.79 0.85", "Si -1.57 3.49 1.10", "Si 1.57 3.49 1.10", "N -1.98 -2.20 2.81", "N 1.98 -2.20 2.81", "N -1.98 -3.57 0.35", "N 1.98 -3.57 0.35", "Si -1.58 -3.69 -1.32", "Si 1.58 -3.69 -1.32", "Si -1.57 1.82 3.54", "Si 1.57 1.82 3.54", "O 0.00 -4.00 -1.52", "O 0.00 -1.68 -3.99", "N -2.02 3.38 -2.11", "N 2.02 3.38 -2.11"]}, "warnings_in_any_run_including_those_set_aside": {"cutoff_below_recommended": "The cutoff of 420 eV is below the recommended 500 eV.", "neb_end_point": "The last end point is at least 3.491 eV higher than another geometry on the same side of the energy maximum, so the barrier from this end point is underestimated."}, "run_times": ["a first look at one charge, with several r²SCAN relaxations side by side, in our DFT code (81 atoms): 120 s on 16 vCPUs (AMD EPYC).", "a stretch of the search, which is many r²SCAN relaxations and elastic bands, in our DFT code, 2 runs (81 to 241 atoms): 1,403 to 3,416 s each on 16 vCPUs (AMD EPYC).", "r²SCAN single point, in our DFT code, 2 runs (81 atoms): 15 to 43 s each on 16 vCPUs (AMD EPYC).", "r²SCAN single point, at the higher cutoff and on the finer mesh, in our DFT code, 2 runs (241 atoms): 49 to 56 s each on 16 vCPUs (AMD EPYC).", "relaxations in r²SCAN and then in HSE06, in our DFT code (81 atoms): 46 s on 16 vCPUs (AMD EPYC).", "elastic bands in r²SCAN and then in HSE06, with their ends' relaxations, in our DFT code (81 atoms): 177 s on 16 vCPUs (AMD EPYC).", "HSE06 single point, in our DFT code (81 atoms): 39 s on 16 vCPUs (AMD EPYC).", "r²SCAN single points that test a closed shell against spin-polarised states, in our DFT code, 3 runs (81 to 241 atoms): 33 to 204 s each on 16 vCPUs (AMD EPYC)."]}